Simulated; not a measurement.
{"material": "amorphous Hf₅₄Si₃₂Zr₁₄ oxide", "family": "amorphous high-κ oxides", "design": {"base": "Hf", "second": "Si", "second_percent": 32, "third": "Zr", "third_percent": 14, "fourth": null, "fourth_percent": 0, "nitrogen": 0}, "nominal_atomic_percent": {"Hf": 18.0, "O": 66.67, "Si": 10.67, "Zr": 4.67}, "method": "One cell of this glass, which learned potentials quenched from the melt and DFT then relaxed. One cell's values scatter about the glass's. Springs kept the hot anions from pairing. So fast a quench leaves more disorder than a real glass has, and the composition may really crystallise or unmix. VASP then calculated the cells in r²SCAN+rVV10 at one k-point, without spin. A cell counts as relaxed if no force is over 0.15 eV/Å. A learned potential proposes how the ions follow a strain or a field, and directions in which it slides are pinned. That can leave one cell's modulus a fifth too high. The moduli are Voigt's averages, an upper bound. Neighbours are counted within 1.32 times the cation's usual distance to its three nearest anions, and their means are over the cations. The mean bond length averages each kind of bond's median. The formation energy is from the elements' crystals and molecules, whose runs had their own cutoff and k-meshes, with no correction. The electrons' responses are plain r²SCAN's. The spectrum is of independent electrons on a finer mesh, with the empty bands raised by HSE06's shift. Tauc's line is fitted where α is 30,000 to 200,000 per cm, and no gap is given where it ends well below the cells' lowest transitions. The index is at 633 nm, from ε∞ in a finite field, with that spectrum's dispersion.", "check_against_measurements": {"summary": "Against measurements on dense films and bulk glasses of oxides and oxynitrides, this method's mean error, and its root-mean-square error in a change, were: density 1% low and 5% (45 cases); Young's modulus 18% low and 21% (29 cases); index 1% high and 3% (34 cases); dielectric constant κ 3% low and 37% (76 cases); Tauc gap 13% low and 23% (31 cases, and 1 with no value). Over amorphous materials of all sorts, they were 1% high and 2% for 50 bond lengths, and 1% high and 13% for 53 coordination numbers. No formation energy or thermal conductivity was compared.", "properties": {"density": {"bar": "met", "least_change_taken_as_resolved": "12%"}, "Young's modulus": {"bar": "missed, with an error in a change of 21% (23% among films), against a bar of 11% and 64% for predicting no change", "least_change_taken_as_resolved": "26%"}, "refractive index": {"bar": "missed, with an error in a change of 4.1% among films, against a bar of 3.5% and 19% for predicting no change", "least_change_taken_as_resolved": "7%"}, "dielectric constant κ": {"bar": "missed, with an error in a change of 37% (45% among films), against a bar of 15% and 90% for predicting no change", "least_change_taken_as_resolved": "57%"}, "Tauc gap": {"bar": "missed, with an error in a change of 23%, against a bar of 9% and 39% for predicting no change", "least_change_taken_as_resolved": "26%"}, "mean bond length": {"bar": "missed, with an error in a change of 2.7% among films, against a bar of 2% and 22% for predicting no change", "least_change_taken_as_resolved": "4%"}, "mean coordination number": {"bar": "missed, with an error in a change of 13% (15% among films), against a bar of 10% and 69% for predicting no change", "least_change_taken_as_resolved": "17%"}}}, "atoms_in_the_cell": {"Hf": 18, "O": 66, "Si": 10, "Zr": 5}, "density_g_per_cm3": 6.378, "youngs_modulus_gpa": 119.519, "mean_coordination": 5.576, "mean_bond_length_angstrom": 1.998, "formation_energy_ev_per_atom": -3.444, "static_dielectric_constant": 11.598, "refractive_index": 1.895, "tauc_gap_ev": 5.503, "bulk_modulus_gpa": 90.906, "shear_modulus_gpa": 46.655, "electronic_dielectric_constant": 3.5, "hse06_gap_between_levels_at_gamma_ev": 5.378, "failures": [], "structure_from_the_learned_potential": {"cubic_cell_side_angstrom": 10.957, "positions_angstrom": {"Hf": [[4.835, 0.924, 3.278], [10.154, 2.804, 2.964], [5.96, 9.276, 4.934], [6.88, 3.703, 3.828], [1.928, 6.281, 3.38], [8.532, 10.757, 3.099], [0.375, 3.245, 7.037], [6.383, 7.43, 7.915], [0.802, 0.218, 1.506], [7.797, 3.826, 7.637], [4.294, 2.864, 6.215], [9.469, 6.077, 8.786], [0.794, 10.619, 6.889], [9.074, 8.567, 5.352], [7.288, 8.423, 10.883], [2.915, 5.818, 8.129], [0.265, 5.04, 0.95], [4.146, 7.246, 0.395]], "O": [[9.436, 2.242, 7.734], [7.929, 3.455, 5.63], [5.478, 4.603, 5.21], [6.446, 1.672, 10.744], [8.816, 10.614, 5.208], [3.26, 5.846, 4.786], [0.253, 8.96, 5.805], [3.534, 8.875, 1.296], [4.695, 6.7, 6.88], [8.716, 7.735, 1.381], [9.918, 9.074, 3.328], [4.92, 9.187, 7.785], [4.398, 9.809, 3.675], [2.249, 8.228, 3.614], [3.302, 2.859, 9.698], [9.98, 0.864, 2.145], [4.083, 10.66, 9.585], [6.773, 10.181, 9.841], [10.596, 3.184, 5.09], [3.546, 5.509, 10.077], [10.15, 10.58, 8.015], [3.942, 1.324, 7.493], [10.085, 3.503, 1.121], [3.929, 4.331, 7.398], [6.338, 5.242, 2.714], [5.776, 7.478, 9.879], [3.416, 1.674, 4.432], [0.506, 6.424, 5.109], [8.648, 6.743, 4.5], [2.303, 10.694, 2.669], [1.313, 4.66, 8.036], [9.956, 7.321, 7.025], [1.378, 0.82, 10.751], [1.791, 7.294, 7.292], [2.079, 3.073, 5.751], [9.777, 4.74, 7.041], [5.594, 7.228, 4.486], [8.397, 1.804, 3.775], [5.761, 2.181, 4.786], [3.112, 6.225, 1.767], [8.848, 0.866, 10.016], [7.506, 8.848, 3.766], [10.742, 6.045, 10.247], [1.039, 0.693, 5.267], [6.593, 0.06, 3.811], [1.934, 4.059, 0.609], [7.708, 10.462, 1.138], [4.343, 1.172, 1.351], [1.097, 1.528, 7.882], [0.219, 6.964, 2.016], [6.036, 7.689, 1.373], [8.214, 7.633, 9.279], [0.455, 4.749, 3.116], [8.773, 4.391, 3.335], [8.507, 4.48, 9.366], [2.281, 9.983, 8.031], [1.149, 2.075, 3.075], [7.292, 8.519, 6.425], [6.272, 2.418, 7.398], [7.239, 5.745, 7.467], [3.237, 7.952, 9.541], [10.908, 9.431, 1.004], [7.717, 0.39, 7.672], [4.742, 3.731, 0.595], [6.198, 2.423, 2.326], [5.841, 10.909, 6.134]], "Si": [[3.325, 4.039, 10.784], [1.798, 1.931, 4.562], [7.483, 0.399, 10.75], [10.243, 8.273, 1.909], [9.115, 0.778, 8.404], [0.516, 7.438, 6.387], [3.593, 9.302, 8.757], [4.755, 6.061, 5.333], [5.415, 2.303, 0.91], [3.081, 9.296, 2.785]], "Zr": [[7.221, 6.916, 2.902], [9.842, 5.092, 4.924], [7.469, 1.284, 5.653], [5.637, 0.327, 8.098], [2.566, 1.139, 9.231]]}}, "structure_relaxed_by_dft": {"cubic_cell_side_angstrom": 10.923, "positions_angstrom": {"Hf": [[4.895, 0.938, 3.268], [10.192, 3.036, 2.981], [5.94, 9.26, 4.876], [6.892, 3.714, 3.832], [1.859, 6.248, 3.385], [8.551, 10.84, 3.106], [0.421, 3.203, 7.019], [6.396, 7.4, 7.864], [0.758, 0.315, 1.518], [7.742, 3.758, 7.808], [4.293, 2.822, 6.187], [9.363, 6.079, 8.848], [0.774, 10.541, 6.863], [9.033, 8.584, 5.301], [7.211, 8.435, 10.853], [2.968, 5.789, 8.063], [0.438, 5.07, 0.875], [4.096, 7.173, 0.37]], "O": [[9.277, 2.093, 7.581], [7.876, 3.627, 5.74], [5.445, 4.591, 5.145], [6.504, 1.764, 10.72], [8.813, 10.626, 5.216], [3.225, 5.822, 4.773], [0.208, 8.864, 5.802], [3.505, 8.818, 1.254], [4.708, 6.659, 6.835], [8.666, 7.765, 1.35], [9.886, 9.113, 3.312], [4.889, 9.115, 7.741], [4.414, 9.805, 3.585], [2.275, 8.203, 3.607], [3.591, 2.702, 9.654], [9.922, 1.044, 2.144], [4.023, 10.552, 9.56], [6.676, 10.201, 9.876], [10.583, 3.459, 5.125], [3.633, 5.424, 9.975], [10.102, 10.431, 7.989], [3.904, 1.262, 7.426], [10.038, 3.683, 1.116], [4.005, 4.283, 7.386], [6.334, 5.216, 2.676], [5.734, 7.468, 9.817], [3.44, 1.595, 4.43], [0.399, 6.29, 5.042], [8.56, 6.79, 4.487], [2.253, 10.658, 2.637], [1.423, 4.547, 8.012], [9.864, 7.105, 6.916], [1.377, 0.879, 10.723], [1.766, 7.195, 7.205], [2.105, 3.018, 5.729], [9.747, 4.573, 7.37], [5.558, 7.219, 4.43], [8.411, 1.921, 3.892], [5.784, 2.194, 4.802], [2.894, 6.165, 1.622], [8.831, 0.831, 9.959], [7.49, 8.864, 3.72], [10.752, 6.109, 10.17], [0.985, 0.698, 5.258], [6.63, 0.11, 3.813], [1.931, 3.889, 0.329], [7.704, 10.489, 1.173], [4.406, 1.171, 1.341], [1.054, 1.467, 7.873], [0.172, 6.963, 2.032], [5.975, 7.641, 1.351], [8.156, 7.701, 9.224], [0.731, 4.634, 2.893], [8.772, 4.505, 3.468], [8.259, 4.579, 9.521], [2.256, 9.891, 7.971], [1.147, 2.058, 3.086], [7.252, 8.495, 6.372], [6.273, 2.336, 7.422], [7.342, 5.737, 7.389], [3.185, 7.843, 9.473], [10.85, 9.478, 1.0], [7.639, 0.215, 7.668], [4.747, 3.77, 0.669], [6.244, 2.433, 2.336], [5.803, 10.873, 6.08]], "Si": [[3.406, 3.948, 10.662], [1.834, 1.871, 4.538], [7.465, 0.437, 10.743], [10.195, 8.293, 1.89], [9.042, 0.65, 8.349], [0.485, 7.312, 6.303], [3.554, 9.206, 8.708], [4.732, 6.047, 5.277], [5.448, 2.343, 0.92], [3.063, 9.277, 2.74]], "Zr": [[7.205, 6.9, 2.862], [9.429, 5.132, 5.344], [7.478, 1.298, 5.705], [5.583, 0.263, 8.064], [2.572, 1.108, 9.203]]}}, "run_times": ["melt and quench on the learned potential PET-MAD-S 1.6 (with VASP's single points, to correct its pressure), 6 runs (99 to 102 atoms): 2,975 to 6,195 s each on 4 vCPUs (AMD EPYC, Intel Xeon).", "r²SCAN+rVV10 relaxation in VASP, 6 runs (99 to 102 atoms): 358 to 853 s each on 16 vCPUs (AMD EPYC, Intel Xeon).", "r²SCAN response to a field in VASP, 4 runs (99 to 102 atoms): 1,378 to 2,530 s each on 16 vCPUs (AMD EPYC).", "r²SCAN+rVV10 force constants in VASP, 4 runs (99 to 102 atoms): 811 to 1,003 s each on 16 vCPUs (AMD EPYC, Intel Xeon).", "r²SCAN+rVV10 elastic constants in VASP, 5 runs (99 to 102 atoms): 897 to 1,695 s each on 16 vCPUs (AMD EPYC).", "HSE06 levels in VASP, 4 runs (99 to 102 atoms): 136 to 356 s each on 16 vCPUs (AMD EPYC, Intel Xeon).", "r²SCAN optical spectrum in VASP, 4 runs (99 to 102 atoms): 416 to 983 s each on 16 vCPUs (AMD EPYC).", "r²SCAN+rVV10 elastic constants in VASP, with no result: 870 s on 16 vCPUs (Intel Xeon)."]}